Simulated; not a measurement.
{"formula": "CdHF3", "space_group": "P2_1/c", "property": "electric field gradients and quadrupole couplings", "method": {"name": "r²SCAN", "program": "dft", "known_error": "In our tests on 74 crystals, 83 quadrupole couplings of various elements lay typically 10% from the measured ones, and within 25% four times in five, though small ones can be far off."}, "notes": ["The gradients are for atoms at rest. Vzz is the tensor's principal value of largest size. A coupling is the size of eQVzz/h, for the isotope's tabulated quadrupole moment Q (Stone, IAEA, INDC(NDS)-0833, 2021). A site's number counts its element's sites in the structure's order.", "Our tests had no ²H.", "The remaining notes are on the crystal's structure and ground state.", "The gap of a halide in r²SCAN is typically 25 to 35% too narrow, by our tests."], "caution": "Some of these results are doubtful; see the notes after them.", "structure": {"cell": {"a": 5.792, "b": 6.549, "c": 8.127, "beta": 135.08}, "sites": [["Cd", "4e", 0.1302, 0.1462, 0.2721], ["H", "4e", 0.4818, 0.5468, 0.3329], ["F", "4e", 0.2224, 0.1157, 0.0372], ["F", "4e", 0.2526, 0.0137, 0.7312], ["F", "4e", 0.3167, 0.6616, 0.9435]], "relaxed_in": "r²SCAN", "starting_structure": "a calculated one from the Alexandria database"}, "values": {"sites": {"Cd": {"Vzz_1e21_V_per_m2": -6.5, "asymmetry": 0.66}, "H": {"Vzz_1e21_V_per_m2": 1.6, "asymmetry": 0.02, "Vzz_axis": "towards a neighbouring F", "isotope": "2H", "quadrupole_coupling_size_MHz": 0.11, "highest_NQR_line_MHz": 0.083}, "F1": {"Vzz_1e21_V_per_m2": -3.86, "asymmetry": 0.82}, "F2": {"Vzz_1e21_V_per_m2": 15.5, "asymmetry": 0.24}, "F3": {"Vzz_1e21_V_per_m2": -7.29, "asymmetry": 0.56}}}, "ground_state": {"method": "r²SCAN", "program": "dft", "energy_above_hull_meV_per_atom": 21, "magnetic_order": "none"}, "notes_on_the_results": {"notes": ["Among the atoms of H, Vzz lies along 2 different directions.", "Where the asymmetry is near 1, Vzz's sign and axis say little."]}, "run_times": {"this_property": ["r²SCAN single point with electric field gradients (20 atoms, 200 k-points): 5 s on 16 vCPUs (AMD EPYC)."]}}